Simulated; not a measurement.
{"formula": "CsK2PuF6", "space_group": "R3", "property": "refractive index and optical absorption", "method": {"name": "r²SCAN by independent particles, moved to HSE06's gap, without excitons, local fields, phonons or spin–orbit coupling", "program": "dft", "known_error": "We have no test on magnets, and in our tests on 54 other crystals with direct gaps over 1.2 eV, it missed the refractive index measured below the gap by 3% on average."}, "notes": ["Spin–orbit coupling, which is left out, splits a partly filled f shell, and may change the gap and this spectrum markedly.", "The onsets share the error of HSE06's gap. We have no test on such magnets, and in our tests on four magnetic dioxides of actinides HSE06 missed the measured gap by 0.3 eV on average.", "The remaining notes are on the crystal's structure and ground state.", "A partly filled 5f shell has several states in r²SCAN, and a calculation can end in one that is up to 0.1 eV per atom above the lowest, with another gap and another ranking of the magnetic orders.", "r²SCAN puts the filled 5f levels of plutonium too high and the empty ones too low, so the real gap may be much wider than r²SCAN's, as it was by 1.5 to 2 eV in our tests of three dioxides.", "With spin–orbit coupling a gap in r²SCAN is usually too narrow, so it needn't be nearer the real one than the gap without.", "r²SCAN can choose the wrong magnetic order, or give one to a crystal that really has none."], "caution": "Some of these results are doubtful; see the notes after them.", "structure": {"cell": {"a": 6.685, "c": 17.238}, "sites": [["Cs", "3a", 0, 0, 0], ["K", "3a", 0, 0, 0.2179], ["K", "3a", 0, 0, 0.7306], ["Pu", "3a", 0, 0, 0.5183], ["F", "9b", 0.0365, 0.3482, 0.1257], ["F", "9b", 0.0994, 0.7036, 0.274]], "relaxed_in": "r²SCAN", "starting_structure": "a calculated one from the Alexandria database"}, "values": {"refractive_index_at_long_wavelengths": 1.43, "electronic_permittivity": 2.05, "refractive_index_at_589_nm": 1.44, "birefringence_at_long_wavelengths": 0.008, "birefringence_at_589_nm": 0.008, "abbe_number": 71, "onset_of_direct_absorption_at_1_per_μm_eV": 5.67, "onset_above_band_gap_eV": 2.14, "onset_of_direct_absorption_at_10_per_μm_eV": 6.4, "direct_absorption_at_589_nm_per_μm": 0, "efficiency_of_an_ideal_solar_cell_0.5_μm_thick_by_direct_absorption_percent": 0.1}, "ground_state": {"method": "r²SCAN", "program": "dft", "energy_above_hull_meV_per_atom": 47, "magnetic_order": "ferromagnetic", "kind_of_order_is_decided_in_this_method": false}, "notes_on_the_results": {"notes": ["Every transition is moved up by 2.21 eV, which makes the least direct gap 3.53 eV, as in HSE06. That is also its band gap, to within 0.02 eV.", "The transition across r²SCAN's least direct gap, at Γ, is forbidden or nearly so: its Kane energy 2|p|²/m is under 0.01 eV. No transition at that point up to 3.0 eV higher has a mean Kane energy of 1 eV.", "Direct absorption that is under 1 per μm, but can still matter in a thick piece, begins at the least direct gap of 3.53 eV.", "Some polarisation reaches 1 per μm at 5.59 eV, and at 5.78 eV all of them do, a spread of 0.19 eV. By axis, it is first reached at 5.77 eV across c and 5.60 eV along c. In between, the strongest absorption falls back to 1.2 per μm, at 5.76 eV.", "Up to 11 eV, the mean ε₂, smoothed by 0.1 eV, has peaks of 0.50 at 6.5 eV and 0.89 at 9.9 eV.", "The shift exceeds the gap that it corrects, so the strength of the absorption near the edge is uncertain. Where that absorption is strong, the index is uncertain too, even at long wavelengths. In a magnet one shift for all transitions is crude, and those within an ion's own shell, which colour many such crystals, are missing. Its magnetic order, with its orbitals, has less symmetry than the given structure, and so adds to any difference between polarisations. Domains, or warmth, would average that part out. With Pu, spin–orbit coupling could lower the edge by anything from almost nothing to about 1.2 eV, and no value from this spectrum is corrected for that. If p, d or f levels of Pu form a band edge, spin–orbit coupling mixes them, which can brighten a weak or forbidden transition, though not one that parity forbids, and can shrink the spread between polarisations. r²SCAN misplaces the f levels of Pu, so the transitions from or to them are unreliable.", "The remaining notes are on the crystal's structure and ground state.", "The ground state's moments on plutonium are the spins alone, without the orbital moments that spin–orbit coupling brings. The real moments on plutonium, and their order, may be quite different, or they may vanish.", "The magnetic order is undecided, since the lowest states are too close to rank with confidence.", "A distortion to a lower symmetry strains the crystal by up to 0.7% and shifts atoms by up to 0.07 Å, which is averaged out in the structure that is given."]}, "run_times": {"this_property": ["HSE06 single point with band energies, 2 runs (10 atoms, 3×3×3 k-mesh, bands at 7 k-points, spin-polarised): 3.9 min each on 16 vCPUs (Intel Xeon).", "PBEsol+U single point, 2 runs (10 atoms, 3×3×3 k-mesh, spin-polarised): 27 to 53 s each on 4 vCPUs (Intel Xeon).", "PBEsol+U single point (10 atoms, 3×3×3 k-mesh, spin-polarised): 26 s on 16 vCPUs (Intel Xeon).", "PBEsol+U search for the lowest filling of the orbitals (10 atoms, 3×3×3 k-mesh, spin-polarised, light settings): 4.2 min on 4 vCPUs (Intel Xeon).", "r²SCAN single point with independent-particle optics, 2 runs (10 atoms, 210 k-points, spin-polarised): 2.6 min (1 k-point for the optics, 27 empty bands) and 12 min (55 empty bands, k·p interpolation between the k-points) on 16 vCPUs (Intel Xeon).", "Together these used 6.5 vCPU-hours."]}}